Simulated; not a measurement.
{"formula": "MgAu5Zn", "space_group": "P4/mmm", "property": "orbital make-up of the electronic states", "method": {"name": "r²SCAN, with Löwdin's projections of the states", "program": "our DFT code", "known_error": "In our tests on 61 crystals, our DFT code and VASP agreed within 0.05 eV on a centre and 1 point on a share nine times in ten, but another choice of orbitals often changes a share by 10 to 60% of itself, and typically moves a centre by 0.1 eV, or by 0.3 for an early metal's d and 0.7 for a metal's p."}, "notes": ["Our DFT code projects the states on free atoms' orbitals, made orthogonal by Löwdin's method, and our own script averages over energy, so counts and shares are approximate.", "A shell's centre is the mean energy of the middle 80% of its filled states, over all its element's atoms, and its marks are the means around their 10% and 90% points. Its count includes its share of the bonds, so a formally empty shell has one too.", "In our tests against measurement (in arXiv:1505.05245 and arXiv:2007.11150), r²SCAN put the d states of Zn and Cd 1.6 to 3.2 eV too high.", "Energies are from the Fermi level, and states are counted down to −12 eV, or −17 for Zn 3d. A shell may have gaps between its marks, so its centre is a mean and needn't be a level. Weight in a distant band can pull a mark far out, and the centre too.", "Densities of states are of both spins, and are converged to about 5%, except beside narrow peaks and in dips. Those at the Fermi level are averaged over about 0.1 eV, so beside a steep edge they take in its tail.", "These states are calculated without spin–orbit coupling, which would split Au 5d."], "caution": "Some of these results are doubtful; see the notes after them.", "structure": {"cell": {"a": 4.163, "c": 7.143}, "sites": [["Mg", "1a", 0, 0, 0], ["Au", "1c", 0.5, 0.5, 0], ["Au", "4i", 0, 0.5, 0.2804], ["Zn", "1d", 0.5, 0.5, 0.5]], "relaxed_in": "r²SCAN", "starting_structure": "a calculated one from the Alexandria database"}, "values": {"filled_shells": {"Au 5d": {"electrons_per_atom": 9.8, "centre_eV": -4.76, "lower_mark_eV": -6.5, "upper_mark_eV": -3.1}, "Zn 3d": {"electrons_per_atom": 10.0, "centre_eV": -7.76, "lower_mark_eV": -8.1, "upper_mark_eV": -6.3}}, "states_at_the_fermi_level_per_eV_per_atom": 0.29, "mean_states_per_eV_per_atom_in_ranges_from_the_fermi_level": {"−1.5 to 0 eV": 0.25, "−0.3 to 0 eV": 0.29, "0 to 0.3 eV": 0.3, "0 to 1.5 eV": 0.28}, "shares_at_the_fermi_level_percent": {"Au 5d": 20, "Zn 3d": 1, "the rest": 79}, "states_at_the_fermi_level_per_eV_per_atom_of_its_element": {"Au 5d": 0.083, "Zn 3d": 0.013}}, "ground_state": {"method": "r²SCAN", "program": "our DFT code", "energy_above_hull_meV_per_atom": 27, "magnetic_order": "none"}, "notes_on_the_results": {"notes": ["Within 1.5 eV of the Fermi level the density of states, per eV and atom and averaged over about 0.1 eV, is highest (0.31) at +0.45 eV. Within 1.5 eV of the Fermi level it is lowest (0.19) at −0.75 eV.", "The rest of the states lies in shells that aren't named, such as most elements' outer s, or in no orbital, as between the atoms. At the Fermi level it is so large that the named shells are a poor description. Most metals' empty p shells aren't projected on, so their neighbours' counts and shares take in part of that weight."]}, "run_times": {"this_property": ["Our DFT code, r²SCAN single point with density of states (7 atoms, 405 k-points, 2,304-point k-mesh for the density of states): 28 s on 4 vCPUs (AMD EPYC)."]}}